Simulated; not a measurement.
{"formula": "Ba4Ga4SnSe12", "space_group": "P-42_1c", "property": "relaxed structure and ground state", "method": {"name": "rev-vdW-DF2", "program": "VASP 6.6.1", "in_general": "The crystal is relaxed with density functional theory in VASP, a plane-wave PAW code, using rev-vdW-DF2, a nonlocal van der Waals functional, with spin. DFT starts from a learned potential's guess (PET-MAD or PET-OMat) where that lies near the starting structure, and from the starting structure too where the guess goes far. A few collinear magnetic orders are tried wherever a moment survives, and the relaxation keeps the starting symmetry unless such an order lowers it. All this is at 0 K, for perfectly ordered crystals, without zero-point energy, spin–orbit coupling or a Hubbard U. VASP gives the energies, forces and stresses, and our own optimiser moves the atoms and the cell, with the stress corrected for the finite cutoff."}, "values": {"volume_Å3_per_atom": 29.06, "density_g_per_cm3": 5.15, "formation_energy_eV_per_atom": -1.2, "band_gap_eV": 1.27, "least_direct_gap_eV": 1.27, "magnetic_order": "none"}, "structure": {"cell": {"a": 13.728, "c": 6.477}, "sites": [["Ba", "8e", 0.0197, 0.3069, 0.4522], ["Ga", "8e", 0.143, 0.7562, 0.947], ["Sn", "2a", 0, 0, 0], ["Se", "8e", 0.0129, 0.6407, 0.9549], ["Se", "8e", 0.0918, 0.8947, 0.7344], ["Se", "8e", 0.1945, 0.7959, 0.2974]], "relaxed_in": "rev-vdW-DF2", "starting_structure": "a measured one from the Crystallography Open Database", "before_relaxation": {"space_group": "P-42_1c", "cell": {"a": 13.607, "c": 6.509}, "sites": [["Ba", "8e", 0.0213, 0.3015, 0.4539], ["Ga", "8e", 0.1412, 0.7594, 0.9468], ["Sn", "2a", 0, 0, 0], ["Se", "8e", 0.0125, 0.6402, 0.9571], ["Se", "8e", 0.0877, 0.899, 0.7508], ["Se", "8e", 0.1962, 0.793, 0.2931]]}}, "measured": ["Measured at 153 K: a = 13.607 Å and c = 6.509 Å (Yin et al., Dalton Transactions, 2014; COD 7033349). The relaxed volume is 1.3% larger. In the measured cell, the relaxed fractional coordinates put every atom within 0.14 Å of its measured place. One Sn atom's 4 nearest Se in the measured crystal lie at a mean of 2.44 Å, and in the relaxed one the same atoms lie at a mean of 2.58 Å. Either the calculation or the measurement may be at fault, since published coordinates are often much less sure than the cell."], "notes_on_the_results": {"notes": ["Relaxed Ba₄Ga₄SnSe₁₂: space group P-42_1c, 42 atoms in the primitive cell, 29.06 Å³ per atom, 5.15 g/cm³", "Neighbours: Ba has 9 Se (8 at 3.28 to 3.65 and 1 at 4.25 Å) and 3 Ga (1 at 3.85, 1 at 4.00 and 1 at 4.06 Å) [1 more Se at 4.88 Å]. Ga has 4 Se at 2.39 to 2.46 Å [GaSe₄ tetrahedron, angles 101 to 116°]. Sn has 4 Se at 2.58 Å [SnSe₄ tetrahedron, angles 96 to 116°]. Se1 has 1 Ga at 2.39 Å and 4 Ba at 3.28 to 3.36 Å. Se2 has 1 Ga at 2.45 Å, 1 Sn at 2.58 Å (Ga–Se–Sn 102°) and 2 Ba at 3.40 and 3.65 Å. Se3 has 2 Ga at 2.44 and 2.46 Å (106° apart) and 3 Ba (1 at 3.38, 1 at 3.41 and 1 at 4.25 Å). The shortest Ga–Sn distance is 3.90 Å and Ga–Ga 3.91 Å.", "Formation energy: −1.200 eV per atom, from bcc Ba (space group Im-3m), α-Ga (space group Cmce), grey Sn (space group Fd-3m) and trigonal Se (space group P3_121).", "Magnetism: no moments survive from a start with parallel spins.", "Band gap (rev-vdW-DF2): 1.27 eV, direct, at Γ."]}, "run_times": {"this_calculation": ["The learned potential PET-MAD, first guess at the structure, which DFT may not use (42 atoms): 18 s on 4 vCPUs (AMD EPYC).", "VASP, rev-vdW-DF2 single point, 2 runs (42 atoms): 5.5 min (4 k-points, spin-polarised, light settings) and 9.2 min (24 k-points) on 32 vCPUs.", "The learned potential PET-OMat, finite-difference Hessian to precondition DFT's relaxation (42 atoms): 10 s on 4 vCPUs (Intel Xeon).", "VASP, rev-vdW-DF2 relaxation (42 atoms, 4 k-points, 4 steps): 10 min on 32 vCPUs (AMD EPYC).", "VASP, rev-vdW-DF2 single point with band energies (42 atoms, 8 k-points, bands at 51 k-points): 31 min on 32 vCPUs (Intel Xeon).", "Together these used 30 vCPU-hours."]}}